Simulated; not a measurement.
{"series": "On CoCl₂(10-14) with one added CoCl₂ unit, one Co atom takes one hfac after another", "what_changes": "their number", "about": "These values are gathered from the members' own records, and the series may have further members that aren't given here. A pair of members is compared in the methods that have both. The methods disagree on it if two put it in opposite orders, each by more than any stated margin, and it's otherwise too close to tell if one is within that margin. Signs are counted likewise. A percentage is null where the mean size is within the margin. Agreement between methods doesn't show that they're right.", "quantities": [{"quantity": "the energy to take up the last ligand from its acid, in eV", "methods_and_checks": ["A model of a step in thermal atomic layer etching. Materials and reagents are varied systematically, so this pair needn't be a known or workable etch. Each value is the energy of its equation's right side less the left, so a large positive one is a very unfavourable step. What isn't in square brackets is a gas. Each gas is the one written molecule, though some would condense or form dimers, as those of Al and Ga do strongly. Plane-wave PAW DFT, with no zero-point terms. Learned potentials proposed the structures, r²SCAN+rVV10 converged them, and any other method is a single point on those. RPBE has no dispersion term, so can put a state that dispersion binds, as it does a large adsorbed molecule, far too high. This sort missed our check against the temperatures at which chlorosilanes and TiCl₄ begin to etch fluoride powders, which tests only an order. Over 17 cases, the energy of an atom's whole removal from one flat face in r²SCAN+rVV10 put 28 of 38 like pairs (74%) in the measured order, where the mark was 75% and chance gives 50%. Those cases rest on seven slabs, and no other ligand or sort of surface was tested. With two or more ligands on the atom, one search alone can miss a far lower form. "], "members": [{"member": "1", "note": "[surface] + Hhfac → [Co with 1 hfac] + HCl. It starts from a rebuilt surface, 0.15 eV below the prepared one in r²SCAN+rVV10, in which the Co atom has moved 2.9 Å and has 4 Cl as neighbours. hfac is hexafluoroacetylacetonate. HSE06-D3(BJ) and rev-vdW-DF2 are less sure here.", "r²SCAN+rVV10": -0.57, "HSE06-D3(BJ)": -0.51, "rev-vdW-DF2": -0.28, "RPBE": 0.22, "ωB97M-V": -0.73}, {"member": "2", "note": "[Co with 1 hfac] + Hhfac → [Co with 2 hfac] + HCl. It starts from a rebuilt surface, 0.15 eV below the prepared one in r²SCAN+rVV10, in which the Co atom has moved 2.9 Å and has 4 Cl as neighbours. With 2 hfac, the Co atom has moved 4.0 Å from its place in the rebuilt surface. hfac is hexafluoroacetylacetonate. HSE06-D3(BJ) and rev-vdW-DF2 are less sure here.", "r²SCAN+rVV10": -0.06, "HSE06-D3(BJ)": 0.11, "rev-vdW-DF2": 0.18, "RPBE": 1.01, "ωB97M-V": -0.19}], "agreement": {"margin": 0.03, "all methods but RPBE": {"on_each_member's_sign": {"agree": 1, "disagree": 1}, "on_each_pair's_order": {"agree": 1, "disagree": 0}}, "all methods": {"on_each_member's_sign": {"agree": 0, "disagree": 2}, "on_each_pair's_order": {"agree": 1, "disagree": 0}}, "HSE06-D3(BJ) against r²SCAN+rVV10": {"on_each_member's_sign": {"agree": 1, "disagree": 1}, "on_each_pair's_order": {"agree": 1, "disagree": 0}, "mean_difference": 0.115, "mean_absolute_difference_as_percent_of_the_mean_size": 36.5, "mean_absolute_difference_in_changes_between_members_as_percent_of_their_mean_size": 21.6}, "rev-vdW-DF2 against r²SCAN+rVV10": {"on_each_member's_sign": {"agree": 1, "disagree": 1}, "on_each_pair's_order": {"agree": 1, "disagree": 0}, "mean_difference": 0.265, "mean_absolute_difference_as_percent_of_the_mean_size": 84.1, "mean_absolute_difference_in_changes_between_members_as_percent_of_their_mean_size": 9.8}, "ωB97M-V against r²SCAN+rVV10": {"on_each_member's_sign": {"agree": 2, "disagree": 0}, "on_each_pair's_order": {"agree": 1, "disagree": 0}, "mean_difference": -0.145, "mean_absolute_difference_as_percent_of_the_mean_size": 46.0, "mean_absolute_difference_in_changes_between_members_as_percent_of_their_mean_size": 5.9}, "RPBE against r²SCAN+rVV10": {"on_each_member's_sign": {"agree": 0, "disagree": 2}, "on_each_pair's_order": {"agree": 1, "disagree": 0}, "mean_difference": 0.93, "mean_absolute_difference_as_percent_of_the_mean_size": 295.2, "mean_absolute_difference_in_changes_between_members_as_percent_of_their_mean_size": 54.9}}}, {"quantity": "the energy for the atom to leave with its ligands, in eV", "methods_and_checks": ["A model of a step in thermal atomic layer etching. Materials and reagents are varied systematically, so this pair needn't be a known or workable etch. Each value is the energy of its equation's right side less the left, so a large positive one is a very unfavourable step. What isn't in square brackets is a gas. Each gas is the one written molecule, though some would condense or form dimers, as those of Al and Ga do strongly. Plane-wave PAW DFT, with no zero-point terms. Learned potentials proposed the structures, r²SCAN+rVV10 converged them, and any other method is a single point on those. RPBE has no dispersion term, so can put a state that dispersion binds, as it does a large adsorbed molecule, far too high. This sort missed our check against the temperatures at which chlorosilanes and TiCl₄ begin to etch fluoride powders, which tests only an order. Over 17 cases, the energy of an atom's whole removal from one flat face in r²SCAN+rVV10 put 28 of 38 like pairs (74%) in the measured order, where the mark was 75% and chance gives 50%. Those cases rest on seven slabs, and no other ligand or sort of surface was tested. With two or more ligands on the atom, one search alone can miss a far lower form. "], "members": [{"member": "1", "note": "[Co with 1 hfac] → [vacancy] + CoCl(hfac). It starts from a rebuilt surface, 0.15 eV below the prepared one in r²SCAN+rVV10, in which the Co atom has moved 2.9 Å and has 4 Cl as neighbours. HSE06-D3(BJ) and rev-vdW-DF2 are less sure here.", "r²SCAN+rVV10": 1.76, "HSE06-D3(BJ)": 1.62, "rev-vdW-DF2": 1.42, "RPBE": 0.03, "ωB97M-V": 1.77}, {"member": "2", "note": "[Co with 2 hfac] → [vacancy] + Co(hfac)₂. It starts from a rebuilt surface, 0.15 eV below the prepared one in r²SCAN+rVV10, in which the Co atom has moved 2.9 Å and has 4 Cl as neighbours. With 2 hfac, the Co atom has moved 4.0 Å from its place in the rebuilt surface. In r²SCAN+rVV10 another spin of Co(hfac)₂ lies within 0.3 eV, which the other methods didn't calculate and may prefer. HSE06-D3(BJ) and rev-vdW-DF2 are less sure here.", "r²SCAN+rVV10": 1.34, "HSE06-D3(BJ)": 1.08, "rev-vdW-DF2": 0.93, "RPBE": -1.15, "ωB97M-V": 1.52}], "agreement": {"margin": 0.03, "all methods but RPBE": {"on_each_member's_sign": {"agree": 2, "disagree": 0}, "on_each_pair's_order": {"agree": 1, "disagree": 0}}, "all methods": {"on_each_member's_sign": {"agree": 0, "disagree": 1, "too_close_to_tell": 1}, "on_each_pair's_order": {"agree": 1, "disagree": 0}}, "HSE06-D3(BJ) against r²SCAN+rVV10": {"on_each_member's_sign": {"agree": 2, "disagree": 0}, "on_each_pair's_order": {"agree": 1, "disagree": 0}, "mean_difference": -0.2, "mean_absolute_difference_as_percent_of_the_mean_size": 12.9, "mean_absolute_difference_in_changes_between_members_as_percent_of_their_mean_size": 28.6}, "rev-vdW-DF2 against r²SCAN+rVV10": {"on_each_member's_sign": {"agree": 2, "disagree": 0}, "on_each_pair's_order": {"agree": 1, "disagree": 0}, "mean_difference": -0.375, "mean_absolute_difference_as_percent_of_the_mean_size": 24.2, "mean_absolute_difference_in_changes_between_members_as_percent_of_their_mean_size": 16.7}, "ωB97M-V against r²SCAN+rVV10": {"on_each_member's_sign": {"agree": 2, "disagree": 0}, "on_each_pair's_order": {"agree": 1, "disagree": 0}, "mean_difference": 0.095, "mean_absolute_difference_as_percent_of_the_mean_size": 6.1, "mean_absolute_difference_in_changes_between_members_as_percent_of_their_mean_size": 40.5}, "RPBE against r²SCAN+rVV10": {"on_each_member's_sign": {"agree": 0, "disagree": 1, "too_close_to_tell": 1}, "on_each_pair's_order": {"agree": 1, "disagree": 0}, "mean_difference": -2.11, "mean_absolute_difference_as_percent_of_the_mean_size": 136.1, "mean_absolute_difference_in_changes_between_members_as_percent_of_their_mean_size": 181.0}}}, {"quantity": "the energy of the whole removal from this site, in eV", "methods_and_checks": ["A model of a step in thermal atomic layer etching. Materials and reagents are varied systematically, so this pair needn't be a known or workable etch. Each value is the energy of its equation's right side less the left, so a large positive one is a very unfavourable step. What isn't in square brackets is a gas. Each gas is the one written molecule, though some would condense or form dimers, as those of Al and Ga do strongly. Plane-wave PAW DFT, with no zero-point terms. Learned potentials proposed the structures, r²SCAN+rVV10 converged them, and any other method is a single point on those. RPBE has no dispersion term, so can put a state that dispersion binds, as it does a large adsorbed molecule, far too high. This sort missed our check against the temperatures at which chlorosilanes and TiCl₄ begin to etch fluoride powders, which tests only an order. Over 17 cases, the energy of an atom's whole removal from one flat face in r²SCAN+rVV10 put 28 of 38 like pairs (74%) in the measured order, where the mark was 75% and chance gives 50%. Those cases rest on seven slabs, and no other ligand or sort of surface was tested. With two or more ligands on the atom, one search alone can miss a far lower form. "], "members": [{"member": "1", "note": "[surface] + Hhfac → [vacancy] + CoCl(hfac) + HCl. It starts from a rebuilt surface, 0.15 eV below the prepared one in r²SCAN+rVV10, in which the Co atom has moved 2.9 Å and has 4 Cl as neighbours. HSE06-D3(BJ) and rev-vdW-DF2 are less sure here.", "r²SCAN+rVV10": 1.19, "HSE06-D3(BJ)": 1.11, "rev-vdW-DF2": 1.15, "RPBE": 0.24, "ωB97M-V": 1.05}, {"member": "2", "note": "[surface] + 2 Hhfac → [vacancy] + Co(hfac)₂ + 2 HCl. It starts from a rebuilt surface, 0.15 eV below the prepared one in r²SCAN+rVV10, in which the Co atom has moved 2.9 Å and has 4 Cl as neighbours. In r²SCAN+rVV10 another spin of Co(hfac)₂ lies within 0.3 eV, which the other methods didn't calculate and may prefer. HSE06-D3(BJ) and rev-vdW-DF2 are less sure here.", "r²SCAN+rVV10": 0.71, "HSE06-D3(BJ)": 0.69, "rev-vdW-DF2": 0.83, "RPBE": 0.07, "ωB97M-V": 0.6}], "agreement": {"margin": 0.03, "all methods but RPBE": {"on_each_member's_sign": {"agree": 2, "disagree": 0}, "on_each_pair's_order": {"agree": 1, "disagree": 0}}, "all methods": {"on_each_member's_sign": {"agree": 2, "disagree": 0}, "on_each_pair's_order": {"agree": 1, "disagree": 0}}, "HSE06-D3(BJ) against r²SCAN+rVV10": {"on_each_member's_sign": {"agree": 2, "disagree": 0}, "on_each_pair's_order": {"agree": 1, "disagree": 0}, "mean_difference": -0.05, "mean_absolute_difference_as_percent_of_the_mean_size": 5.3, "mean_absolute_difference_in_changes_between_members_as_percent_of_their_mean_size": 12.5}, "rev-vdW-DF2 against r²SCAN+rVV10": {"on_each_member's_sign": {"agree": 2, "disagree": 0}, "on_each_pair's_order": {"agree": 1, "disagree": 0}, "mean_difference": 0.04, "mean_absolute_difference_as_percent_of_the_mean_size": 8.4, "mean_absolute_difference_in_changes_between_members_as_percent_of_their_mean_size": 33.3}, "ωB97M-V against r²SCAN+rVV10": {"on_each_member's_sign": {"agree": 2, "disagree": 0}, "on_each_pair's_order": {"agree": 1, "disagree": 0}, "mean_difference": -0.125, "mean_absolute_difference_as_percent_of_the_mean_size": 13.2, "mean_absolute_difference_in_changes_between_members_as_percent_of_their_mean_size": 6.2}, "RPBE against r²SCAN+rVV10": {"on_each_member's_sign": {"agree": 2, "disagree": 0}, "on_each_pair's_order": {"agree": 1, "disagree": 0}, "mean_difference": -0.795, "mean_absolute_difference_as_percent_of_the_mean_size": 83.7, "mean_absolute_difference_in_changes_between_members_as_percent_of_their_mean_size": 64.6}}}, {"quantity": "the energy of the whole removal from the bulk crystal, in eV", "methods_and_checks": ["A model of a step in thermal atomic layer etching. Materials and reagents are varied systematically, so this pair needn't be a known or workable etch. Each value is the energy of its equation's right side less the left, so a large positive one is a very unfavourable step. What isn't in square brackets is a gas. Each gas is the one written molecule, though some would condense or form dimers, as those of Al and Ga do strongly. Plane-wave PAW DFT, with no zero-point terms. Learned potentials proposed the structures, r²SCAN+rVV10 converged them, and any other method is a single point on those. RPBE has no dispersion term, so can put a state that dispersion binds, as it does a large adsorbed molecule, far too high. This sort missed our check against the temperatures at which chlorosilanes and TiCl₄ begin to etch fluoride powders, which tests only an order. Over 17 cases, the energy of an atom's whole removal from one flat face in r²SCAN+rVV10 put 28 of 38 like pairs (74%) in the measured order, where the mark was 75% and chance gives 50%. Those cases rest on seven slabs, and no other ligand or sort of surface was tested. With two or more ligands on the atom, one search alone can miss a far lower form. "], "members": [{"member": "1", "note": "[Co's share of the crystal] + Hhfac → CoCl(hfac) + HCl.", "r²SCAN+rVV10": 1.93, "HSE06-D3(BJ)": 2.08, "rev-vdW-DF2": 1.59, "RPBE": 0.64, "ωB97M-V": 2.09}, {"member": "2", "note": "[Co's share of the crystal] + 2 Hhfac → Co(hfac)₂ + 2 HCl. In r²SCAN+rVV10 another spin of Co(hfac)₂ lies within 0.3 eV, which the other methods didn't calculate and may prefer.", "r²SCAN+rVV10": 1.45, "HSE06-D3(BJ)": 1.66, "rev-vdW-DF2": 1.28, "RPBE": 0.47, "ωB97M-V": 1.64}], "agreement": {"margin": 0.03, "all methods but RPBE": {"on_each_member's_sign": {"agree": 2, "disagree": 0}, "on_each_pair's_order": {"agree": 1, "disagree": 0}}, "all methods": {"on_each_member's_sign": {"agree": 2, "disagree": 0}, "on_each_pair's_order": {"agree": 1, "disagree": 0}}, "HSE06-D3(BJ) against r²SCAN+rVV10": {"on_each_member's_sign": {"agree": 2, "disagree": 0}, "on_each_pair's_order": {"agree": 1, "disagree": 0}, "mean_difference": 0.18, "mean_absolute_difference_as_percent_of_the_mean_size": 10.7, "mean_absolute_difference_in_changes_between_members_as_percent_of_their_mean_size": 12.5}, "rev-vdW-DF2 against r²SCAN+rVV10": {"on_each_member's_sign": {"agree": 2, "disagree": 0}, "on_each_pair's_order": {"agree": 1, "disagree": 0}, "mean_difference": -0.255, "mean_absolute_difference_as_percent_of_the_mean_size": 15.1, "mean_absolute_difference_in_changes_between_members_as_percent_of_their_mean_size": 35.4}, "ωB97M-V against r²SCAN+rVV10": {"on_each_member's_sign": {"agree": 2, "disagree": 0}, "on_each_pair's_order": {"agree": 1, "disagree": 0}, "mean_difference": 0.175, "mean_absolute_difference_as_percent_of_the_mean_size": 10.4, "mean_absolute_difference_in_changes_between_members_as_percent_of_their_mean_size": 6.3}, "RPBE against r²SCAN+rVV10": {"on_each_member's_sign": {"agree": 2, "disagree": 0}, "on_each_pair's_order": {"agree": 1, "disagree": 0}, "mean_difference": -1.14, "mean_absolute_difference_as_percent_of_the_mean_size": 67.2, "mean_absolute_difference_in_changes_between_members_as_percent_of_their_mean_size": 64.6}}}]}